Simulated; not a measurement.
{"material": "amorphous Pb₃₈Nb₃₂Bi₃₀ oxide", "nominal_atomic_percent": {"Bi": 11.41, "Nb": 12.17, "O": 61.98, "Pb": 14.45}, "how_its_cells_were_made": "The learned potential PET-MAD-S 1.6 cooled 6 melts of about 102 atoms (starting temperature 4000 to 4400 K) at 88 to 96 K/ps, with its pressure corrected to DFT's, to 45% of their starting temperature, and then to 300 K in a few ps. VASP, in r²SCAN+rVV10 without spin, then relaxed each glass's atoms and volume at 0 K. Springs kept the hot anions from pairing. So fast a quench leaves more disorder than a real glass has, and the composition may really crystallise or unmix.", "cell": "Number 2 of 6. One cell's values scatter about the glass's.", "atoms_in_the_cell": {"Bi": 11, "Nb": 13, "O": 63, "Pb": 14}, "structure": {"method": "A learned potential's quench, last relaxed in r²SCAN+rVV10 by our DFT code.", "cubic_cell_side_angstrom": 12.045, "positions_angstrom": {"Bi": [[10.65, 7.3, 3.3], [2.17, 2.13, 2.97], [12.03, 6.66, 7.26], [8.81, 7.4, 9.73], [11.18, 9.49, 11.71], [7.04, 1.68, 9.6], [10.28, 9.77, 5.81], [11.24, 11.43, 2.9], [5.58, 7.01, 7.27], [8.17, 11.38, 12.04], [0.23, 0.56, 6.1]], "Nb": [[2.55, 6.27, 5.19], [4.8, 1.13, 6.44], [2.23, 3.39, 11.6], [6.97, 4.02, 7.37], [11.9, 4.08, 1.48], [7.47, 8.27, 1.07], [11.61, 5.83, 10.83], [7.25, 2.02, 2.16], [9.92, 11.03, 9.09], [4.5, 8.95, 0.7], [9.04, 6.23, 6.29], [2.24, 10.74, 1.27], [4.69, 0.84, 0.77]], "O": [[0.39, 10.27, 5.8], [7.76, 3.74, 2.65], [6.19, 9.33, 11.92], [1.5, 5.3, 6.33], [8.26, 4.39, 5.92], [10.64, 11.81, 7.58], [7.86, 2.0, 0.41], [5.03, 1.01, 10.96], [3.09, 4.8, 10.67], [4.07, 11.05, 0.27], [10.8, 7.72, 10.49], [0.93, 2.28, 1.13], [10.55, 11.95, 4.93], [8.35, 2.82, 8.14], [1.92, 2.0, 10.39], [8.67, 9.9, 8.32], [3.76, 2.0, 5.11], [7.92, 6.99, 11.86], [4.01, 7.21, 0.01], [5.99, 3.6, 9.01], [9.77, 5.4, 10.29], [8.59, 7.45, 2.47], [8.23, 9.95, 1.6], [12.01, 4.31, 3.3], [10.59, 7.48, 5.44], [3.11, 0.4, 2.04], [9.19, 9.74, 10.93], [7.94, 0.82, 3.47], [0.77, 0.89, 3.89], [9.84, 7.25, 7.78], [3.8, 9.49, 2.33], [5.25, 11.62, 5.59], [0.22, 4.04, 11.31], [5.86, 7.88, 1.93], [3.37, 5.24, 3.91], [6.36, 0.48, 8.0], [2.48, 9.24, 0.12], [3.54, 0.91, 7.75], [0.93, 6.89, 11.67], [1.13, 10.22, 2.75], [3.67, 7.37, 6.23], [11.58, 10.55, 9.97], [0.42, 5.72, 9.17], [1.46, 7.54, 4.38], [6.28, 0.1, 1.44], [6.18, 2.53, 6.27], [5.46, 5.07, 6.49], [7.99, 10.8, 5.64], [5.36, 2.24, 2.24], [10.43, 2.92, 1.23], [7.7, 7.32, 5.6], [10.97, 2.29, 6.27], [10.75, 5.05, 6.77], [0.93, 11.57, 0.33], [7.65, 5.8, 7.91], [1.8, 4.61, 1.21], [3.62, 2.57, 0.48], [10.9, 5.62, 0.87], [9.07, 0.41, 9.89], [4.87, 6.56, 9.22], [9.45, 5.7, 4.23], [10.19, 11.65, 0.62], [10.4, 9.51, 3.65]], "Pb": [[2.18, 6.79, 1.55], [10.1, 3.47, 4.37], [8.8, 4.44, 0.37], [11.47, 1.24, 11.62], [6.61, 10.36, 7.32], [5.06, 3.73, 4.35], [8.63, 0.96, 5.86], [3.09, 0.18, 9.81], [6.75, 10.82, 3.69], [5.37, 5.11, 10.76], [7.24, 6.05, 3.64], [2.25, 9.68, 4.74], [10.69, 3.28, 8.21], [2.67, 7.1, 10.05]]}}, "density": {"method": "The volume that VASP's r²SCAN+rVV10 gave after the learned potential's quench.", "known_error": "It was 4% from the measured density (root mean square) in 45 oxide glasses and dense films.", "g_per_cm3": 7.05}, "thermal_conductivity": {"method": "Calculated by the harmonic theory of Allen and Feldman, in r²SCAN+rVV10 without spin, by our plane-wave PAW DFT code. That relaxed the cell's atoms again at its volume, to 0.003 eV/Å, and found its force constants by perturbation theory, at 500 eV and Γ. They were interpolated to 4×4×4 wavevectors, with the long-ranged forces of the Born charges. A mode's diffusivity sums its couplings to the others by the heat flux, and we gave that sum's delta function a Gaussian's standard deviation of 0.84 meV, which is four spacings of the lower half of the modes. The modes have Bose–Einstein statistics, and the structure is frozen at every temperature. Anharmonicity, the long free paths of sound waves, any electrons' heat and a film's interfaces are left out.", "known_error": "It usually reads low, and it failed its check on films. For about 55 bulk oxide glasses at room temperature, it gave a median 0.8 of the measured value, and 0.65 to 1.1 for eight in ten. About a quarter of those were measured as diffusivities, which we multiplied by our own heat capacities. For 19 oxide and nitride films the median was 0.8 too, but that range was 0.5 to 1.6, and it predicted the changes between one laboratory's films no better than assuming none. In–Zn and In–Ga–Zn oxides read 0.45 to 0.75, and no oxide of Hf or Zr could be checked. Other temperatures are nearly unchecked, and the cold values can be much lower still, as Si₃N₄'s was at 100 K.", "at_300_k_w_per_m_k": 0.464, "along_x_y_and_z_at_300_k_w_per_m_k": [0.484, 0.472, 0.437], "by_temperature_w_per_m_k": {"100 K": 0.25, "150 K": 0.33, "200 K": 0.39, "250 K": 0.433, "300 K": 0.464, "400 K": 0.503, "500 K": 0.525, "600 K": 0.538}}, "dielectric_response": {"method": "Perturbation theory in r²SCAN+rVV10 by our DFT code, on a shifted 2×2×2 mesh, with the ions' part from the harmonic modes at Γ. One soft mode can dominate that part in a cell.", "known_error": "These weren't themselves checked against measurements. In 356 oxide cells both constants were a median 2% above those of a method in VASP, whose static constant erred by about 25% against measured oxides. That one was 1.6 to 1.8 times too high for five of nine films with much La or Zr, and only 0.4 to 0.6 of the four highest measured constants, those of Nb₂O₅, SrTa₂O₆, LaLuO₃ and a bismuth borate.", "electronic_dielectric_constant": 4.78, "static_dielectric_constant": 27.5, "mean_born_charges_e": {"Bi": 4.13, "Nb": 5.44, "O": -2.53, "Pb": 3.09}}, "run_times": ["r²SCAN+rVV10 relaxation, perturbation theory with a field and Allen–Feldman sums in our DFT code (101 atoms): 1,031 s on 16 vCPUs (AMD EPYC)."]}